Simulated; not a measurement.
{"formula": "La3NiSi3", "space_group": "C2/m", "property": "orbital make-up of the electronic states", "method": {"name": "r²SCAN, with Löwdin's projections of the states", "program": "our DFT code", "known_error": "In our tests on 61 crystals, our DFT code and VASP agreed within 0.05 eV on a centre and 1 point on a share nine times in ten, but another choice of orbitals often changes a share by 10 to 60% of itself, and typically moves a centre by 0.1 eV, or by 0.3 for an early metal's d and 0.7 for a metal's p."}, "notes": ["Our DFT code projects the states on free atoms' orbitals, made orthogonal by Löwdin's method, and our own script averages over energy, so counts and shares are approximate.", "A shell's centre is the mean energy of the middle 80% of its filled states, over all its element's atoms, and its marks are the means around their 10% and 90% points. Its count includes its share of the bonds, so a formally empty shell has one too.", "Energies are from the Fermi level, and states are counted down to −12 eV, or −17 for La 5d and Si 3p. A shell may have gaps between its marks, so its centre is a mean and needn't be a level. Weight in a distant band can pull a mark far out, and the centre too.", "Densities of states are of both spins, and are converged to about 5%, except beside narrow peaks and in dips. Those at the Fermi level are averaged over about 0.1 eV, so beside a steep edge they take in its tail.", "The rest of the states lies in shells that aren't named, such as most elements' outer s, or in no orbital, as between the atoms. Most metals' empty p shells aren't projected on, so their neighbours' counts and shares take in part of that weight.", "The d shell of La is wide enough to take in part of the neighbours' states, so its weight in the filled states and at the Fermi level can be too high.", "The f shell of La is empty in the free atom, so its count is mixed in from other states, and its weight in the filled states and at the Fermi level depends much on the projection.", "The remaining notes are on the crystal's structure and ground state.", "r²SCAN can give a metal moments that are too large, or that the real one lacks, and can choose the wrong order."], "caution": "The crystal's structure or ground state is in some doubt; see the notes after the results.", "values": {"filled_shells": {"La 5d": {"electrons_per_atom": 2.3, "centre_eV": -2.12, "lower_mark_eV": -6.7, "upper_mark_eV": -0.4}, "La 4f": {"electrons_per_atom": 0.2, "centre_eV": -1.61, "lower_mark_eV": -4.7, "upper_mark_eV": -0.3}, "Ni 3d": {"electrons_per_atom": 8.8, "centre_eV": -2.05, "lower_mark_eV": -3.2, "upper_mark_eV": -0.9}, "Si 3p": {"electrons_per_atom": 2.8, "centre_eV": -2.58, "lower_mark_eV": -5.6, "upper_mark_eV": -0.8}}, "states_at_the_fermi_level_per_eV_per_atom": 0.43, "mean_states_per_eV_per_atom_in_ranges_from_the_fermi_level": {"−1.5 to 0 eV": 0.74, "−0.3 to 0 eV": 0.43, "0 to 0.3 eV": 0.64, "0 to 1.5 eV": 0.7}, "shares_at_the_fermi_level_percent": {"La 5d": 52, "Si 3p": 20, "Ni 3d": 14, "La 4f": 6, "the rest": 8}, "states_at_the_fermi_level_per_eV_per_atom_of_its_element": {"La 5d": 0.53, "La 4f": 0.061, "Ni 3d": 0.41, "Si 3p": 0.2}}, "structure": {"cell": {"a": 11.502, "b": 4.258, "c": 14.097, "beta": 110.45}, "sites": [["La", "4i", 0.0261, 0, 0.3905], ["La", "4i", 0.1093, 0, 0.9193], ["La", "4i", 0.2506, 0, 0.232], ["Ni", "4i", 0.2691, 0, 0.6105], ["Si", "4i", 0.3127, 0, 0.4585], ["Si", "4i", 0.4053, 0, 0.924], ["Si", "4i", 0.4461, 0, 0.7624]], "relaxed_in": "r²SCAN", "starting_structure": "a calculated one from the Alexandria database"}, "ground_state": {"method": "r²SCAN", "program": "our DFT code", "energy_above_hull_meV_per_atom": 44, "magnetic_order": "antiferromagnetic"}, "notes_on_the_results": {"notes": ["Within 1.5 eV of the Fermi level the density of states, per eV and atom and averaged over about 0.1 eV, is highest (1.06) at the upper end of that range. Within 1.5 eV of the Fermi level it is lowest (0.39) at −0.10 eV.", "The remaining notes are on the crystal's structure and ground state.", "Another structure of this formula, one from the Materials Project in space group Imm2, lies 16 meV per atom below the crystal."]}, "run_times": {"this_property": ["Our DFT code, r²SCAN single point with density of states, 2 runs (28 atoms, 90 k-points, 540-point k-mesh for the density of states, spin-polarised): 8.9 to 12 min each on 16 vCPUs (Intel Xeon)."]}}